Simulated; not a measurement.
{"formula": "Y6Al2CO", "space_group": "Fm-3m", "property": "plasma frequency and Fermi velocity", "method": {"name": "r²SCAN", "program": "The DFT code and BoltzTraP2 26.3.1", "known_error": "In our tests on 28 metals, its plasma frequencies missed the measured ones by 13% in the median and were mostly too high, most of all in the magnets Fe and FeSn, at 1.7 and 2.6 times the measured."}, "notes": ["BoltzTraP2 interpolated the bands from 104 irreducible k-points. The sums over the Fermi surface are at 300 K, without spin–orbit coupling. The plasma frequency is Drude's, unscreened. All electrons are taken to have one mean free path λ, which isn't calculated. Correlations that make electrons heavier are left out."], "values": {"plasma_frequency_eV": 3.12, "rms_fermi_velocity_1e5_m_per_s": 4.49, "resistivity_times_mean_free_path_1e-16_ohm_m2": 22.8}, "structure": {"cell": {"a": 9.597}, "sites": [["Y", "24e", 0.2489, 0, 0], ["Al", "8c", 0.25, 0.25, 0.25], ["C", "4a", 0, 0, 0], ["O", "4b", 0.5, 0.5, 0.5]], "relaxed_in": "r²SCAN", "starting_structure": "a calculated one from the Alexandria database"}, "ground_state": {"method": "r²SCAN", "program": "dft", "energy_above_hull_meV_per_atom": 0, "magnetic_order": "none"}, "notes_on_the_results": {"notes": ["On their own k-mesh, these sums have 0.41 states per eV and atom at the Fermi level."]}, "run_times": {"this_property": ["r²SCAN single point with band energies, 2 runs (10 atoms, 6×6×6 k-mesh): 12 s (bands at 20 k-points) and 15 s (bands at 45 k-points) on 4 vCPUs (AMD EPYC).", "r²SCAN single point with band energies, 3 runs (10 atoms, 6×6×6 k-mesh): from 10 s (bands at 104 k-points) to 17 s (bands at 320 k-points) on 16 vCPUs (AMD EPYC), summing to 40 s.", "BoltzTraP2, band interpolation and Boltzmann transport, 3 runs (10 atoms, 5 bands): from 4 s (20 irreducible k-points) to 5 s (104 irreducible k-points) on 4 vCPUs (AMD EPYC), summing to 14 s.", "Together these used 13 vCPU-minutes."]}}